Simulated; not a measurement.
{"formula": "La6RuSn2", "space_group": "P-62m", "property": "electric field gradients and quadrupole couplings", "method": {"name": "r²SCAN", "program": "dft", "known_error": "These runs use the DFT code's usual PAW data, as the ground state did."}, "notes": ["The gradients are for atoms at rest. Vzz is the tensor's principal value of largest size. A coupling is the size of eQVzz/h, for the isotope's tabulated quadrupole moment Q (Stone, IAEA, INDC(NDS)-0833, 2021). A site's number counts its element's sites in the structure's order.", "Spin–orbit coupling is left out, which can move the gradients at and beside Sn. In our tests it moved some heavy elements' by next to nothing, and Bi's in Bi₂Se₃ by over half.", "The gradients are those of the magnetic state, whose order, uneven filling of the orbitals or slight distortion can give a site a gradient or an asymmetry that the structure's symmetry forbids. Where it makes a site's atoms differ, the largest is given. An NQR line leaves out the hyperfine field of that order, which would split it.", "The remaining notes are on the crystal's structure and ground state.", "r²SCAN can give a metal moments that are too large, or that the real one lacks, and can choose the wrong order."], "caution": "Some of these results are doubtful; see the notes after them.", "structure": {"cell": {"a": 8.46, "c": 4.559}, "sites": [["La", "3f", 0.4183, 0, 0], ["La", "3g", 0.774, 0, 0.5], ["Ru", "1a", 0, 0, 0], ["Sn", "2d", "1/3", "2/3", 0.5]], "relaxed_in": "r²SCAN", "starting_structure": "a calculated one from the Alexandria database"}, "values": {"sites": {"La1": {"Vzz_1e21_V_per_m2": 11.3, "asymmetry": 0.4, "Vzz_axis": "at right angles to c (towards a neighbouring Ru)", "isotope": "139La", "quadrupole_coupling_size_MHz": 56.5, "highest_NQR_line_MHz": 11.9}, "La2": {"Vzz_1e21_V_per_m2": -5.1, "asymmetry": 0.88, "Vzz_axis": "along c", "isotope": "139La", "quadrupole_coupling_size_MHz": 25.4, "highest_NQR_line_MHz": 4.99}, "Ru": {"Vzz_1e21_V_per_m2": 2.28, "asymmetry": 0.0, "isotope": "101Ru", "quadrupole_coupling_size_MHz": 25.4, "highest_NQR_line_MHz": 7.62}, "Sn": {"Vzz_1e21_V_per_m2": -1.66, "asymmetry": 0.0}}}, "ground_state": {"method": "r²SCAN", "program": "dft", "energy_above_hull_meV_per_atom": 58, "magnetic_order": "ferromagnetic", "kind_of_order_is_decided_in_this_method": false}, "notes_on_the_results": {"notes": ["At Ru and Sn, a coarser mesh of k-points may change the gradient by up to a quarter, or by 0.04 × 10²¹ V/m² where it is small.", "Where the asymmetry is near 1, Vzz's sign and axis say little."]}, "run_times": {"this_property": ["r²SCAN single point with electric field gradients (9 atoms, 1,800 k-points, spin-polarised): 9.1 min on 16 vCPUs (Intel Xeon).", "r²SCAN single point with electric field gradients on a coarser k-mesh as a check (9 atoms, 896 k-points, spin-polarised): 11 min on 4 vCPUs (Intel Xeon).", "Together these used 3.1 vCPU-hours."]}}